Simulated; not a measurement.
{"formula": "Sr5In2P6", "space_group": "Pbam", "property": "surface energy and band edges", "of": {"face": "(1 0 0)", "terminations": ["P, with Sr at 0.18 Å beneath it as cut", "Sr, with P at 0.83 Å and P at 0.91 Å beneath it as cut"]}, "method": {"name": "r²SCAN+rVV10 on a slab, with HSE06 for the band edges that are marked so", "program": "dft", "known_error": "In our tests on ten faces, ionisation energies were on average 0.4 eV off in HSE06 and 0.8 in r²SCAN, and up to 1.1 and 1.7 too low (MgO), and seven faces' affinities 0.3 and 0.4 eV off on average, and up to 0.9 and 1.2; the surface energy is untested."}, "notes": ["The band edges given are the crystal's own.", "The surface stress is rough: in our test on one face of a metal, it went from 0.8 to 1.9 N/m with the mesh and the thickness.", "The cut breaks 19.0 Sr–P (3.08 to 3.26 Å) and 1.7 In–P (2.86 Å) bonds per nm², for the two new faces together.", "The slab's two sides differ, so its energy and stress are their means, and any pair of numbers is in the order of the terminations.", "The slab is bare and stoichiometric. A learned potential (PET-OMat) chose its cut and starting positions, from which r²SCAN+rVV10 relaxed it, with its middle held. A reconstruction may have been missed."], "caution": "Some of these results are doubtful; see the notes after them.", "values": {"mean_surface_energy_J_per_m2": 1.2, "ionisation_energy_eV": [3.57, 3.72], "electron_affinity_eV": [2.99, 3.13], "ionisation_energy_hse06_eV": [3.8, 3.96], "electron_affinity_hse06_eV": [2.81, 2.97], "work_function_eV": [3.15, 3.3], "mean_tensile_surface_stress_averaged_over_directions_N_per_m": 0.0, "outer_atoms_move_out_from_slab_middle_A": [{"P": -0.07}, {"Sr": -0.08}]}, "structure": {"cell": {"a": 11.792, "b": 13.554, "c": 4.27}, "sites": [["Sr", "2a", 0, 0, 0], ["Sr", "4g", 0.0846, 0.2558, 0], ["Sr", "4g", 0.1776, 0.5131, 0], ["In", "4h", 0.1727, 0.7152, 0.5], ["P", "4g", 0.1617, 0.8202, 0], ["P", "4h", 0.0157, 0.4174, 0.5], ["P", "4h", 0.1546, 0.1015, 0.5]], "relaxed_in": "r²SCAN+rVV10", "starting_structure": "a guess, made by putting other elements into another crystal's structure, and relaxing or resizing it with learned potentials", "slab": {"atoms": 52, "thickness_A": 23.6, "surface_cell": {"a": 4.27, "b": 13.55, "gamma": 90.0}}}, "ground_state": {"method": "r²SCAN+rVV10", "program": "dft", "energy_above_hull_meV_per_atom": 0, "magnetic_order": "none"}, "notes_on_the_results": {"notes": ["The slab has no gap, because its faces have states of their own or charge passes between them. Moments or a larger reconstruction could open a gap and lower the energy.", "HSE06 was run on a mesh that is coarse for a slab with no gap, so its band edges are less sure.", "Another cut of this face, which the learned potential puts about as low or lower, wasn't calculated to the end or failed a check.", "The remaining notes are on the crystal's structure and ground state.", "At its size, the gap in r²SCAN+rVV10 is typically 20 to 40% too narrow, by our tests, and can be under half the real one."]}, "run_times": {"this_property": ["The learned potential PET-OMat, first guess at the structure, which DFT may not use (26 atoms): 11 s on 4 vCPUs (AMD EPYC).", "The learned potential PET-OMat, screening and relaxations of candidate slabs, 3 runs (at most 128 atoms): from 72 s (1 face) to 6.4 min (12 faces) on 16 vCPUs (AMD EPYC), summing to 9.3 min.", "r²SCAN+rVV10 single point, 26 runs: from 12 s (26 atoms, 63 k-points) to 5.8 min (78 atoms, 52 k-points, cell with vacuum) on 16 vCPUs (AMD EPYC), summing to 40 min.", "r²SCAN+rVV10 single point (156 atoms, 28 k-points, cell with vacuum): 16 min on 32 vCPUs (Intel Xeon).", "r²SCAN+rVV10 single point (26 atoms, 8 k-points, cell with vacuum): 30 s on 4 vCPUs (AMD EPYC).", "r²SCAN+rVV10 relaxation in a fixed cell, 10 runs (cell with vacuum): from 23 s (26 atoms, 12 k-points, 6 steps) to 5.5 min (156 atoms, 6 k-points, 5 steps) on 16 vCPUs, summing to 19 min.", "r²SCAN+rVV10 single point with band energies, 3 runs: from 12 s (26 atoms, 32 k-points, bands at 1 k-point) to 16 min (156 atoms, 8 k-points, bands at 14 k-points, cell with vacuum) on 16 vCPUs, summing to 18 min.", "r²SCAN+rVV10 single point with band energies (26 atoms, 24 k-points, bands at 1 k-point): 29 s on 4 vCPUs (AMD EPYC).", "HSE06 single point with band energies (26 atoms, 12 k-points, bands at 4 k-points): 26 s on 32 vCPUs (AMD EPYC).", "HSE06 single point, 4 runs (cell with vacuum): from 77 s (26 atoms, 10 k-points) to 6.9 min (104 atoms, 2 k-points) on 16 vCPUs, summing to 13 min.", "Together these used 35 vCPU-hours.", "These runs were for 6 cuts of its faces together."]}}